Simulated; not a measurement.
{"reaction": "[Pt(C₂H₄NO₂)(H₂O)₂]⁺ + C₂H₄NO₂⁻ ⇌ [Pt(C₂H₄NO₂)₂] + 2 H₂O", "what": "Binding of C₂H₄NO₂⁻, to give Pt(II) with 2 × glycinate, at a net charge of 0", "ligand": {"name": "glycinate", "as_a_neutral_molecule": "C₂H₅NO₂", "SMILES_without_its_movable_protons,_and_with_its_donors_numbered": "[NH2:1]CC([O-:2])=[O:3]"}, "about": "An equilibrium in water at 25 °C and infinite dilution, of the sort that decides what wet etches, cleans and polishes dissolve and keep in solution. A complex here has one central atom, and is given in its lowest form found, with whatever number of bound waters that has. Ions and ligands are crossed to fill series, so many of these species would really precipitate, polymerise or react further, or form too slowly to be seen, and none of that is considered.", "series": ["Binding of C₂H₄NO₂⁻, to give M(II) with 2 × glycinate, at a net charge of 0", "Binding of L, with a charge of −1, to give Pt(II) with 2 × L, at a net charge of 0", "Binding of C₂H₄NO₂⁻, to give Pt(II) with n × glycinate, at a net charge of +2 − n"], "method": {"solvent": "There are two models of the water, both inside a continuum. The fuller one gives each solute 12 explicit outer waters, beyond any that are bound to its centre. The other has no outer waters. The continuum has no hydrogen bonds, and hydrates small or highly charged ions too weakly, so without outer waters a reaction that neutralises charge is often too favourable by many powers of ten.", "structures": "The learned potential OrbMol-v2, with a cheap continuum and corrections from DFT, searched the number of bound waters, the donors, the protons' places, the shape and the conformation. The lowest forms were then relaxed in B3LYP-D4 by PySCF, in C-PCM water with SMD's radii, with def2-SVP on H to F, def2-TZVP on heavier atoms (less the main groups' f functions), and diffuse functions on N, chalcogens and halogens. They were ranked by their free energy in ωB97M-V, the main method, less 8 kJ/mol for each bound water, which is our estimate of its gain from outer waters. The lowest was given outer waters, as were any close second and any likely form with one or two more bound waters, which may last only among outer ones. The lowest of those was then taken, by that method and the potential's vibrations, or by DFT's own where those were in doubt. It's used in every method. The model with no outer waters uses the form from which that cluster was begun, which needn't be its own lowest. Except under its clusters, a species is described below as it is with no outer waters.", "outer_waters": "The learned potential searched about 250 arrangements of the outer waters on that form, and B3LYP-D4 relaxed the whole of the likeliest cluster in which the solute keeps its protons and ligands. Its vibrations are from one-sided differences of DFT's forces, less the potential's estimate of their anharmonic error. A solute X has the chemical potential of X(H₂O)₁₂, less that of (H₂O)₁₂ at a twelfth of the liquid's concentration. One minimum so stands for the liquid's many arrangements. Bound waters may come off as it relaxes, which leaves more than 12 outer ones, and those further ones are subtracted at water's own chemical potential. The solute's conformation isn't searched again among the waters, so it may keep an inner hydrogen bond that they would really open. A free ligand, or an ion with only water's ligands, usually has the mean of two or three independent searches. Any CCSD(T) value with outer waters is ωB97M-V's, plus what CCSD(T) changes in the reaction without them, in which each proton is for this counted as H₃O⁺ less H₂O. There is none if a species has another form among the waters.", "free_energies": "All methods share the terms for nuclear motion: a rigid rotor with B3LYP-D4's unscaled harmonic vibrations, from differences of its forces, with Grimme's free-rotor entropy for modes under about 100 cm⁻¹. Small imaginary wavenumbers, which waters' nearly free turns often give, count as real. The terms include the spin's multiplicity and the symmetry number, which for a complex and its clusters is that of its donors on the nearest ideal polyhedron, halved if it's chiral and its ligand isn't. A linear complex has the whole molecule's, if that is larger. Other forms, conformers and orbital degeneracy aren't counted. Solutes are at 1 mol/L, and water is the pure liquid.", "energies": "Final energies are single points by PySCF, in the def2-TZVPD basis with density fitting, in SMD's continuum of water at 25 °C, with SMD18's radii for Br and I and at least 2 Å for each metal. Elements past Kr have def2's scalar-relativistic core potentials, and there is no other relativity, no spin–orbit coupling and no counterpoise correction. The second continuum is C-PCM, with 1.2 times the van der Waals radii (1.32 Å for H, and at least 2.4 Å for metals) and no surface tensions. The values in a vacuum are on the same structures. There most ions with two or more negative charges don't bind their last electrons, which only the basis holds in. CCSD(T) is a composite estimate of its basis limit in a vacuum, with ωB97M-V's solvation energy added: Hartree–Fock in quadruple zeta, MP2's correlation extrapolated from triple and quadruple zeta (both by PySCF), and Psi4's DLPNO-CCSD(T) less its local MP2 in triple zeta, with its normal cut-offs, but for a tight one on pairs and looser ones on triples. The bases are jun-cc-pV(n+d)Z for H, B to F and Al to Cl, cc-pwCVnZ for the d block, and aug-cc-pwCVnZ less its highest diffuse shell for the heavier p block, with core potentials from Cu on. The d block's outer cores and the heavier p block's d shells are correlated, and other cores are frozen. On 14 small reactions of ours, the local approximation was 0.014 eV (0.6% of their mean size) from canonical CCSD(T) on average, and at most 0.04 eV (3%), and bound every complex a little too weakly.", "water": "With outer waters, a water molecule's chemical potential is the step from (H₂O)₁₂ to (H₂O)₁₃, by the means of about 16 searches of each. Without them, it's that of one molecule in the continuum, at 55.34 mol/L.", "properties": "Charges, spins and Wiberg's bond orders are of ωB97M-V's orbitals in SMD, in intrinsic atomic orbitals that are built on the free atoms' Hartree–Fock orbitals. The frontier levels are that calculation's too, where the lowest empty one is often a diffuse state, and the dipole is about the centre of mass.", "tests": "Of 464 species that were searched again with twice the starts, 13 came out over 14 kJ/mol lower with outer waters, which is 2.5 powers of ten in a constant, and 13 as much higher. The largest fall was 25 kJ/mol. Of 925 searches of outer waters on ions that had several, 1 ended over 25 kJ/mol above their middle one, or the lower of two. Such a stray is left out, but wouldn't be noticed in a complex with a ligand, which nearly always has only one. In 189 reactions with no outer waters, ωB97M-V/def2-QZVPPD was 2.9 kJ/mol from the main method on average (4.2% of their free energies' mean size). In 189 reactions with no outer waters, ωB97M-V by Psi4 was 0.9 kJ/mol from the main method on average (1.3% of their free energies' mean size).", "runs": "The runs below include those on rival forms, whose warnings needn't apply to the forms that are used."}, "results": [{"model": "with 12 outer waters", "equation": "[Pt(C₂H₄NO₂)(H₂O)₂]⁺ + C₂H₄NO₂⁻ ⇌ [Pt(C₂H₄NO₂)₂] + 2 H₂O", "known_error": "Against 553 binding constants that were measured, or follow from measured constants, ωB97M-V's values with 12 outer waters were 2.5 powers of ten off on average (50% of their mean size), with a mean error of +1.8. The other methods' average misses were: PBE0-D3(BJ) 3.3, r²SCAN-D4 2.9, CCSD(T) 2.5 (on 131). Between like-charged cases that differ only in the ion or the ligand, the 2741 changes were off by 67% of their measured mean size, and 92% of the 1754 of a power of ten or more had the right sign. Within one oxidation state, the 2708 changes were off by 67% of their measured mean size, and 92% of the 1736 of a power of ten or more had the right sign. The check of ωB97M-V, whose marks were 2 powers of ten, 50% and 85%, was missed. For the 172 with a ligand that we class, like this one, as binding by two donors, the mean error was +2.3, with a standard deviation of 1.8. For the 47 with this case's charges, the mean error was +0.0, with a standard deviation of 2.1. For the 20 with this ligand, the mean error was +0.5, with a standard deviation of 1.9. Too few have this ion to give an error for those.", "scatter": "Independent searches of one solute's outer waters scatter by about 6 kJ/mol, which here is a standard deviation of about 1.5 in the value.", "log₁₀ K of binding": {"ωB97M-V": 13.8, "PBE0-D3(BJ)": 15.0, "r²SCAN-D4": 13.2, "CCSD(T)": 15.9}, "agreement": "The 4 methods agree in sign, and span 2.7, or 20% of ωB97M-V's value. They share the structures and the model of the water, whose errors aren't in that spread."}, {"model": "with no outer waters", "equation": "[Pt(C₂H₄NO₂)(H₂O)₂]⁺ + C₂H₄NO₂⁻ ⇌ [Pt(C₂H₄NO₂)₂] + 2 H₂O", "known_error": "Against 553 binding constants that were measured, or follow from measured constants, ωB97M-V's values with no outer waters were 9.3 powers of ten off on average (185% of their mean size), with a mean error of +9.3. The other methods' average misses were: PBE0-D3(BJ) 10.0, r²SCAN-D4 10.1, LC-ωPBE-D3(BJ) 10.4, CCSD(T) 9.1 (on 188). Between like-charged cases that differ only in the ion or the ligand, the 2741 changes were off by 121% of their measured mean size, and 93% of the 1754 of a power of ten or more had the right sign. Within one oxidation state, the 2708 changes were off by 120% of their measured mean size, and 93% of the 1736 of a power of ten or more had the right sign. The check of ωB97M-V, whose marks were 2 powers of ten, 50% and 85%, was missed. For the 172 with a ligand that we class, like this one, as binding by two donors, the mean error was +9.8, with a standard deviation of 4.6. For the 47 with this case's charges, the mean error was +7.4, with a standard deviation of 4.2. For the 20 with this ligand, the mean error was +7.0, with a standard deviation of 3.0. Too few have this ion to give an error for those.", "log₁₀ K of binding": {"ωB97M-V": 23.9, "PBE0-D3(BJ)": 25.6, "r²SCAN-D4": 25.3, "LC-ωPBE-D3(BJ)": 25.7, "CCSD(T)": 26.1}, "agreement": "The 5 methods agree in sign, and span 2.2, or 9% of ωB97M-V's value. They share the structures and the model of the water, whose errors aren't in that spread.", "in_another_continuum": {"ωB97M-V in C-PCM": 29.3}}], "free_energy's_parts_kJ_per_mol": {"ωB97M-V energy in a vacuum": -572.1, "ωB97M-V SMD solvation": 435.7, "B3LYP-D4 nuclear motion, with spin and symmetry": -0.3, "total with no outer waters": -136.7, "ωB97M-V change to the model with outer waters": 58.1, "total with 12 outer waters": -78.6}, "species": [{"species": "[Pt(C₂H₄NO₂)(H₂O)₂]⁺", "spin": "singlet", "spins_tried": ["singlet"], "coordination_number": 4, "shape": "square planar", "opposite_each_other": ["H₂O and amine N of C₂H₄NO₂", "H₂O and carboxyl O of C₂H₄NO₂"], "bonds_to_the_centre": [{"donor": "carboxyl O of C₂H₄NO₂", "B3LYP-D4_lengths_Å": [1.994], "ωB97M-V_bond_orders": [0.46]}, {"donor": "amine N of C₂H₄NO₂", "B3LYP-D4_lengths_Å": [2.02], "ωB97M-V_bond_orders": [0.52]}, {"donor": "H₂O", "B3LYP-D4_lengths_Å": [2.078, 2.094], "ωB97M-V_bond_orders": [0.32, 0.29]}], "ωB97M-V_charges_e": {"Pt": 0.87, "C₂H₄NO₂": -0.3, "H₂O, on average": 0.21}, "most_positive_proton": {"on": "O", "ωB97M-V_charge_e": 0.453, "B3LYP-D4_bond_length_Å": 0.975}, "ωB97M-V_levels_eV": {"highest filled": -9.809, "lowest empty": 0.497}, "ωB97M-V_dipole_D": 14.95, "ωB97M-V_SMD_solvation_energy_kJ_per_mol": -379.4, "CCSD_T1_diagnostic": 0.017, "B3LYP-D4_zero_point_energy_kJ_per_mol": 322.4, "symmetry_number": 1, "searched": {"relaxations by the learned potential": 352, "constitutions ranked by DFT": 26, "forms that DFT began to relax": 7}, "its_clusters_with_outer_waters": [{"hydrogen_bonds_given_to_the_outer_waters": 5, "hydrogen_bonds_taken_from_them": 4, "ωB97M-V_charge_on_them_e": 0.28, "B3LYP-D4_bonds_to_the_centre_Å": {"carboxyl O of C₂H₄NO₂": [1.996], "amine N of C₂H₄NO₂": [2.028], "H₂O": [2.063, 2.089]}, "ωB97M-V_chemical_potential_less_that_with_no_outer_waters_kJ_per_mol": -26.1}]}, {"species": "C₂H₄NO₂⁻", "spin": "singlet", "most_positive_proton": {"on": "N", "ωB97M-V_charge_e": 0.298, "B3LYP-D4_bond_length_Å": 1.021}, "ωB97M-V_most_negative_donor's_charge_e": -0.8, "ωB97M-V_levels_eV": {"highest filled": -9.152, "lowest empty": 1.204}, "ωB97M-V_dipole_D": 8.14, "ωB97M-V_SMD_solvation_energy_kJ_per_mol": -314.9, "CCSD_T1_diagnostic": 0.0159, "B3LYP-D4_zero_point_energy_kJ_per_mol": 174.2, "symmetry_number": 1, "searched": {"relaxations by the learned potential": 132, "constitutions ranked by DFT": 1, "forms that DFT began to relax": 1}, "its_clusters_with_outer_waters": [{"hydrogen_bonds_given_to_the_outer_waters": 0, "hydrogen_bonds_taken_from_them": 6, "ωB97M-V_charge_on_them_e": -0.44, "ωB97M-V_chemical_potential_less_that_with_no_outer_waters_kJ_per_mol": -21.5}, {"hydrogen_bonds_given_to_the_outer_waters": 0, "hydrogen_bonds_taken_from_them": 6, "ωB97M-V_charge_on_them_e": -0.46, "ωB97M-V_chemical_potential_less_that_with_no_outer_waters_kJ_per_mol": -17.7}, {"hydrogen_bonds_given_to_the_outer_waters": 0, "hydrogen_bonds_taken_from_them": 5, "ωB97M-V_charge_on_them_e": -0.42, "ωB97M-V_chemical_potential_less_that_with_no_outer_waters_kJ_per_mol": -10.9}]}, {"species": "[Pt(C₂H₄NO₂)₂]", "spin": "singlet", "spins_tried": ["singlet"], "coordination_number": 4, "shape": "square planar", "opposite_each_other": ["amine N of C₂H₄NO₂ and carboxyl O of C₂H₄NO₂", "amine N of C₂H₄NO₂ and carboxyl O of C₂H₄NO₂"], "bonds_to_the_centre": [{"donor": "carboxyl O of C₂H₄NO₂", "B3LYP-D4_lengths_Å": [2.041, 2.042], "ωB97M-V_bond_orders": [0.36, 0.36]}, {"donor": "amine N of C₂H₄NO₂", "B3LYP-D4_lengths_Å": [2.047, 2.047], "ωB97M-V_bond_orders": [0.45, 0.45]}], "ωB97M-V_charges_e": {"Pt": 0.8, "C₂H₄NO₂, on average": -0.4}, "most_positive_proton": {"on": "N", "ωB97M-V_charge_e": 0.355, "B3LYP-D4_bond_length_Å": 1.025}, "ωB97M-V_levels_eV": {"highest filled": -9.467, "lowest empty": 0.751}, "ωB97M-V_dipole_D": 21.2, "ωB97M-V_SMD_solvation_energy_kJ_per_mol": -197.0, "CCSD_T1_diagnostic": 0.0177, "B3LYP-D4_zero_point_energy_kJ_per_mol": 376.1, "symmetry_number": 2, "searched": {"relaxations by the learned potential": 264, "constitutions ranked by DFT": 15, "forms that DFT began to relax": 9}, "B3LYP-D4_harmonic_wavenumbers_cm⁻¹": "48 85 97 108 128 196 222 251 318 379 393 503 505 536 545 599 610 708 710 760 791 923 929 960 960 1046 1047 1160 1162 1174 1179 1315 1316 1337 1338 1380 1384 1419 1424 1581 1581 1664 1671 3088 3088 3153 3154 3459 3460 3518 3519", "B3LYP-D4_atoms_Å": "Pt 0.000 0.000 0.000; N -1.411 -0.922 1.161; C -0.887 -2.222 1.658; C 0.636 -2.231 1.678; O 1.224 -1.320 0.962; O 1.253 -3.089 2.312; H -1.632 -0.309 1.954; H -2.294 -1.067 0.661; H -1.203 -3.017 0.966; H -1.284 -2.454 2.655; N -1.165 1.362 -0.990; C -0.449 1.852 -2.197; C 1.059 1.705 -2.041; O 1.461 0.888 -1.115; O 1.832 2.307 -2.789; H -1.359 2.146 -0.357; H -2.077 0.977 -1.254; H -0.712 2.896 -2.417; H -0.744 1.232 -3.057", "its_clusters_with_outer_waters": [{"hydrogen_bonds_given_to_the_outer_waters": 3, "hydrogen_bonds_taken_from_them": 5, "ωB97M-V_charge_on_them_e": -0.1, "B3LYP-D4_bonds_to_the_centre_Å": {"amine N of C₂H₄NO₂": [2.036, 2.038], "carboxyl O of C₂H₄NO₂": [2.052, 2.06]}, "ωB97M-V_chemical_potential_less_that_with_no_outer_waters_kJ_per_mol": -2.8}], "the_first_cluster's_B3LYP-D4_atoms_Å": "Pt 0.000 0.000 0.000; N -1.302 -0.508 1.484; C -1.483 -1.979 1.502; C -0.204 -2.667 1.051; O 0.588 -1.949 0.314; O 0.034 -3.841 1.352; H -0.864 -0.227 2.382; H -2.206 -0.035 1.406; H -2.272 -2.257 0.788; H -1.774 -2.331 2.501; N -0.572 1.926 -0.329; C -0.084 2.385 -1.650; C 1.180 1.642 -2.044; O 1.355 0.485 -1.463; O 1.965 2.088 -2.883; H -0.160 2.530 0.408; H -1.600 2.008 -0.270; H 0.095 3.469 -1.655; H -0.839 2.155 -2.417; O 3.128 -2.682 -0.512; H 2.198 -2.487 -0.251; H 3.570 -1.809 -0.419; O 0.321 -0.214 3.802; H 1.065 -0.856 3.682; H 0.008 -0.325 4.728; O 3.913 0.015 -0.456; H 2.990 0.221 -0.718; H 4.411 0.210 -1.276; O 4.302 0.492 -3.273; H 3.554 1.122 -3.171; H 3.837 -0.368 -3.341; O 2.786 -4.053 1.938; H 1.828 -4.127 1.732; H 3.150 -3.666 1.113; O -0.607 -0.522 6.411; H -0.294 0.182 7.001; H -1.575 -0.464 6.460; O 2.585 -1.699 3.447; H 3.156 -1.043 2.991; H 2.666 -2.531 2.924; O 2.396 -1.670 -3.090; H 2.718 -2.209 -2.337; H 1.917 -0.947 -2.638; O 4.055 0.360 2.233; H 4.113 0.287 1.249; H 4.958 0.529 2.542; O 0.850 3.642 1.481; H 1.261 3.026 2.144; H 0.348 4.281 2.007; O 1.974 1.931 3.242; H 1.331 1.223 3.486; H 2.738 1.442 2.861; O -3.488 1.775 -0.122; H -3.676 0.837 -0.283; H -3.807 1.932 0.780"}], "run_times": ["a search by a learned potential (OrbMol-v2, with a cheap continuum), with single points and forces by B3LYP-D4 in C-PCM water in PySCF, 2 runs (19 atoms): 321 to 344 s each on 8 vCPUs (AMD EPYC).", "relaxation of the likeliest forms by B3LYP-D4 in C-PCM water, in PySCF, 3 runs (16 to 25 atoms): 364 to 496 s each on 8 vCPUs (AMD EPYC).", "a search by a learned potential (OrbMol-v2, with a cheap continuum), with single points by B3LYP-D4 in C-PCM water in PySCF, 2 runs (3 to 9 atoms): 18 to 51 s each on 8 vCPUs (AMD EPYC).", "relaxation of the likeliest forms by B3LYP-D4 in C-PCM water, in PySCF, 2 runs (3 to 9 atoms): 17 to 30 s each on 4 vCPUs (AMD EPYC).", "vibrations by B3LYP-D4 in C-PCM water, in PySCF, 2 runs (3 to 9 atoms): 5 to 64 s each on 4 vCPUs (AMD EPYC, Intel Xeon).", "def2-TZVPD single points in PySCF, in four functionals in SMD water, and in ωB97M-V also in C-PCM and a vacuum, 10 runs (3 to 22 atoms): 11 to 742 s each on 4 vCPUs (AMD EPYC).", "vibrations by B3LYP-D4 in C-PCM water, in PySCF, 2 runs (16 to 19 atoms): 185 to 397 s each on 16 vCPUs (AMD EPYC, Intel Xeon).", "a search of outer waters by a learned potential (OrbMol-v2, with a cheap continuum), 5 runs (45 to 55 atoms): 724 to 1,207 s each on 32 vCPUs (AMD EPYC).", "relaxation with outer waters by B3LYP-D4 in C-PCM water, in PySCF, 5 runs (45 to 55 atoms): 525 to 1,121 s each on 16 vCPUs (AMD EPYC).", "vibrations with outer waters by B3LYP-D4 in C-PCM water, in PySCF, 7 runs (45 to 55 atoms): 1,414 to 3,323 s each on 32 vCPUs (AMD EPYC, Intel Xeon).", "def2-TZVPD single points in PySCF, in three functionals in SMD water, 4 runs (45 to 52 atoms): 602 to 1,148 s each on 16 vCPUs (AMD EPYC).", "a search by a learned potential (OrbMol-v2, with a cheap continuum), with single points and forces by B3LYP-D4 in C-PCM water in PySCF (28 atoms): 439 s on 16 vCPUs (AMD EPYC).", "def2-TZVPD single points in PySCF, in three functionals in SMD water (55 atoms): 747 s on 32 vCPUs (AMD EPYC)."]}